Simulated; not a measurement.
{"formula": "HfTiCr4", "space_group": "F-43m", "property": "orbital make-up of the electronic states", "method": {"name": "r²SCAN, with Löwdin's projections of the states", "program": "our DFT code", "known_error": "In our tests on 61 crystals, our DFT code and VASP agreed within 0.05 eV on a centre and 1 point on a share nine times in ten, but another choice of orbitals often changes a share by 10 to 60% of itself, and typically moves a centre by 0.1 eV, or by 0.3 for an early metal's d and 0.7 for a metal's p."}, "notes": ["Our DFT code projects the states on free atoms' orbitals, made orthogonal by Löwdin's method, and our own script averages over energy, so counts and shares are approximate.", "A shell's centre is the mean energy of the middle 80% of its filled states, over all its element's atoms, and its marks are the means around their 10% and 90% points. Its count includes its share of the bonds, so a formally empty shell has one too.", "Energies are from the Fermi level, and states are counted down to −17 eV. A shell may have gaps between its marks, so its centre is a mean and needn't be a level. Weight in a distant band can pull a mark far out, and the centre too.", "Densities of states are of both spins, and are converged to about 5%, except beside narrow peaks and in dips. Those at the Fermi level are averaged over about 0.1 eV, so beside a steep edge they take in its tail.", "The rest of the states lies in shells that aren't named, such as most elements' outer s, or in no orbital, as between the atoms. Most metals' empty p shells aren't projected on, so their neighbours' counts and shares take in part of that weight.", "These states are calculated without spin–orbit coupling, which would split Hf 5d.", "The remaining notes are on the crystal's structure and ground state.", "r²SCAN puts the magnetic metals Cr, Fe and Co too low in energy beside many of their compounds, so one that has been made can seem unstable, most of all where that element is among its competing phases."], "structure": {"cell": {"a": 6.943}, "sites": [["Hf", "4a", 0, 0, 0], ["Ti", "4c", 0.25, 0.25, 0.25], ["Cr", "16e", 0.6248, 0.6248, 0.6248]], "relaxed_in": "r²SCAN", "starting_structure": "a calculated one from the Alexandria database"}, "values": {"filled_shells": {"Hf 5d": {"electrons_per_atom": 3.1, "centre_eV": -1.77, "lower_mark_eV": -3.6, "upper_mark_eV": -0.5}, "Ti 3d": {"electrons_per_atom": 2.8, "centre_eV": -1.33, "lower_mark_eV": -3.3, "upper_mark_eV": -0.4}, "Cr 3d": {"electrons_per_atom": 5.2, "centre_eV": -1.67, "lower_mark_eV": -3.3, "upper_mark_eV": -0.6}}, "states_at_the_fermi_level_per_eV_per_atom": 0.49, "mean_states_per_eV_per_atom_in_ranges_from_the_fermi_level": {"−1.5 to 0 eV": 1.61, "−0.3 to 0 eV": 0.55, "0 to 0.3 eV": 0.48, "0 to 1.5 eV": 1.01}, "shares_at_the_fermi_level_percent": {"Cr 3d": 67, "Ti 3d": 13, "Hf 5d": 9, "the rest": 11}, "states_at_the_fermi_level_per_eV_per_atom_of_its_element": {"Hf 5d": 0.27, "Ti 3d": 0.37, "Cr 3d": 0.49}}, "ground_state": {"method": "r²SCAN", "program": "our DFT code", "energy_above_hull_meV_per_atom": 100, "magnetic_order": "none"}, "notes_on_the_results": {"notes": ["Within 1.5 eV of the Fermi level the density of states, per eV and atom and averaged over about 0.1 eV, is highest (2.60) at −1.00 eV. It stays above half of that from −1.88 to −0.48 eV, which reaches beyond those 1.5 eV. Within 1.5 eV of the Fermi level it is lowest (0.47) at +0.10 eV."]}, "run_times": {"this_property": ["Our DFT code, r²SCAN single point with density of states (6 atoms, 9×9×9 k-mesh, 16×16×16 k-mesh for the density of states): 29 s on 4 vCPUs (AMD EPYC)."]}}